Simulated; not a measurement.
{"formula": "ZrP2O7", "space_group": "Pnnm", "property": "refractive index and optical absorption", "method": {"name": "r²SCAN by independent particles, moved to HSE06's gap, without excitons, local fields, phonons or spin–orbit coupling", "program": "dft", "known_error": "In our tests on 54 crystals with direct gaps over 1.2 eV, it missed the refractive index measured below the gap by 3% on average, while Abbe numbers were about a quarter too high, and absorption near the edge was often only half the measured."}, "notes": ["The onsets share the error of HSE06's gap. In our tests on 19 crystals other than halides to which it gave over 6 eV, HSE06 missed the measured gap, mostly an edge of absorption, by 0.65 eV on average, and was usually too narrow.", "The remaining notes are on the crystal's structure and ground state.", "A real form can lie above another if it is made at high pressure or temperature. DFT can also misrank two forms, as r²SCAN puts rutile above anatase, and hcp Co above bcc.", "The gap in r²SCAN is typically 20 to 30% too narrow, by our tests."], "caution": "The crystal's structure or ground state is in some doubt; see the notes after the results.", "structure": {"cell": {"a": 6.797, "b": 8.482, "c": 5.442}, "sites": [["Zr", "2a", 0, 0, 0], ["P", "4g", 0.1889, 0.3932, 0], ["O", "2c", 0, 0.5, 0], ["O", "4g", 0.1189, 0.2242, 0], ["O", "8h", 0.198, 0.933, 0.2691]], "relaxed_in": "r²SCAN", "starting_structure": "a measured one from the Crystallography Open Database"}, "values": {"refractive_index_at_long_wavelengths": 1.6, "electronic_permittivity": 2.55, "refractive_index_at_589_nm": 1.61, "refractive_index_at_589_nm_by_polarisation": {"along a": 1.6, "along b": 1.61, "along c": 1.62}, "birefringence_at_long_wavelengths": 0.021, "birefringence_at_589_nm": 0.023, "abbe_number": 48, "onset_of_direct_absorption_at_1_per_μm_eV": 6.52, "onset_above_band_gap_eV": 0.45, "onset_of_direct_absorption_at_10_per_μm_eV": 6.67, "direct_absorption_at_589_nm_per_μm": 0, "efficiency_of_an_ideal_solar_cell_0.5_μm_thick_by_direct_absorption_percent": 0.0}, "ground_state": {"method": "r²SCAN", "program": "dft", "energy_above_hull_meV_per_atom": 19, "magnetic_order": "none"}, "notes_on_the_results": {"notes": ["Every transition is moved up by 1.17 eV, which makes the least direct gap 6.07 eV, as in HSE06. That is also its band gap.", "The transition across r²SCAN's least direct gap, at Γ, is forbidden or nearly so: its Kane energy 2|p|²/m is under 0.01 eV. The first transition at that point whose mean Kane energy is 1 eV or more lies 0.49 eV higher.", "Direct absorption that is under 1 per μm, but can still matter in a thick piece, begins at the least direct gap of 6.07 eV.", "The polarisations' onsets lie close together: their spread, from where one reaches 1 per μm to where all do, is 0.08 eV.", "Up to 13 eV, the mean ε₂, smoothed, has peaks of 4.2 at 7.1 eV and 2.6 at 12.3 eV.", "The remaining notes are on the crystal's structure and ground state.", "Its volume ends 6% larger than in the measured structure from which it began, which is beyond the usual error.", "The crystal lies 19 meV per atom above another structure of this formula, one built by analogy with a form of HfP₂O₇, in space group P2_1/c."]}, "run_times": {"this_property": ["HSE06 single point with band energies (20 atoms, 24 k-points, bands at 3 k-points): 15 s on 16 vCPUs (AMD EPYC).", "r²SCAN single point with independent-particle optics, 2 runs (20 atoms, 60 k-points): 21 s (1 k-point for the optics, 51 empty bands) and 7.6 min (75 empty bands) on 4 vCPUs.", "Together these used 36 vCPU-minutes."]}}